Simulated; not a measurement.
{"formula": "Sr2CuF6", "space_group": "Cmce", "property": "shifts of the vibrations at Γ with pressure", "method": {"name": "harmonic modes at Γ, from force constants by displacements in r²SCAN, in cells with 2% less and more volume, with the shape and atoms relaxed, in the same magnetic order", "program": "The DFT code, with our own scripts for the modes and their slopes", "known_error": "We haven't tested a magnet's slopes against measurement, but in 14 insulators without moments, half of 62 measured slopes, all under 10 cm⁻¹ per GPa, were met within 0.4."}, "notes": ["A Grüneisen parameter is −d ln ν/d ln V, and a slope is that times the frequency over the bulk modulus, both at zero pressure and 0 K.", "Under 50 cm⁻¹ neither a Grüneisen parameter nor a slope counts as a value, since a small error in the forces can change them much.", "In our tests, two codes' Grüneisen parameters differed by up to 0.15 for lines above 170 cm⁻¹, and mostly by up to 0.4 for those from 90 to 150, and none under 90 was compared. For a line near 90 cm⁻¹ that pressure softens fast, they were −5.9 and −4.4.", "Polar modes are taken at their transverse frequencies.", "The remaining notes are on the crystal's structure and ground state.", "r²SCAN can choose the wrong magnetic order, or give one to a crystal that really has none."], "caution": "The crystal's structure or ground state is in some doubt; see the notes after the results.", "values": {"highest_mode_slope_cm-1_per_GPa": 5.7, "highest_mode_gruneisen_parameter": 0.81, "least_gruneisen_parameter_of_modes_from_50_cm-1": -4.9, "modes": [{"frequency_cm-1": 42, "symmetry": "B1g", "allowed_in": "Raman", "gruneisen_parameter": null, "slope_cm-1_per_GPa": null, "kinetic_energy_and_motion": "F 91%; turns CuF₄ groups"}, {"frequency_cm-1": 51, "symmetry": "B2g", "allowed_in": "Raman", "gruneisen_parameter": -4.9, "slope_cm-1_per_GPa": -3.5, "kinetic_energy_and_motion": "F 92%; turns CuF₄ groups"}, {"frequency_cm-1": 87, "symmetry": "B1u", "allowed_in": "infrared", "gruneisen_parameter": 0.0, "slope_cm-1_per_GPa": 0.0, "kinetic_energy_and_motion": "Cu 50%, F 40%; shifts CuF₄ groups"}, {"frequency_cm-1": 90, "symmetry": "B2u", "allowed_in": "infrared", "gruneisen_parameter": 0.1, "slope_cm-1_per_GPa": 0.1, "kinetic_energy_and_motion": "Cu 51%, F 44%; shifts CuF₄ groups"}, {"frequency_cm-1": 111, "symmetry": "Au", "allowed_in": "neither Raman nor infrared", "gruneisen_parameter": 1.3, "slope_cm-1_per_GPa": 2.0, "kinetic_energy_and_motion": "F 40%, Sr 36%, Cu 24%; shifts CuF₄ groups"}, {"frequency_cm-1": 112, "symmetry": "B1g", "allowed_in": "Raman", "gruneisen_parameter": 0.2, "slope_cm-1_per_GPa": 0.3, "kinetic_energy_and_motion": "Sr 76%, F 24%"}, {"frequency_cm-1": 113, "symmetry": "B2g", "allowed_in": "Raman", "gruneisen_parameter": 0.2, "slope_cm-1_per_GPa": 0.4, "kinetic_energy_and_motion": "Sr 78%, F 22%"}, {"frequency_cm-1": 118, "symmetry": "B1u", "allowed_in": "infrared", "gruneisen_parameter": 1.3, "slope_cm-1_per_GPa": 2.1, "kinetic_energy_and_motion": "Cu 51%, Sr 25%, F 24%"}, {"frequency_cm-1": 119, "symmetry": "B2u", "allowed_in": "infrared", "gruneisen_parameter": 1.3, "slope_cm-1_per_GPa": 2.1, "kinetic_energy_and_motion": "Cu 56%, Sr 23%, F 21%"}, {"frequency_cm-1": 122, "symmetry": "Au", "allowed_in": "neither Raman nor infrared", "gruneisen_parameter": 1.1, "slope_cm-1_per_GPa": 1.9, "kinetic_energy_and_motion": "Sr 57%, F 25%, Cu 18%"}, {"frequency_cm-1": 124, "symmetry": "B3g", "allowed_in": "Raman", "gruneisen_parameter": 0.8, "slope_cm-1_per_GPa": 1.4, "kinetic_energy_and_motion": "Sr 94%"}, {"frequency_cm-1": 149, "symmetry": "B1u", "allowed_in": "infrared", "gruneisen_parameter": 1.1, "slope_cm-1_per_GPa": 2.2, "kinetic_energy_and_motion": "Sr 82%"}, {"frequency_cm-1": 150, "symmetry": "B1g", "allowed_in": "Raman", "gruneisen_parameter": 1.4, "slope_cm-1_per_GPa": 2.9, "kinetic_energy_and_motion": "Sr 92%"}, {"frequency_cm-1": 169, "symmetry": "B3u", "allowed_in": "infrared", "gruneisen_parameter": 1.6, "slope_cm-1_per_GPa": 3.8, "kinetic_energy_and_motion": "F 46%, Sr 39%"}, {"frequency_cm-1": 182, "symmetry": "Ag", "allowed_in": "Raman", "gruneisen_parameter": 1.9, "slope_cm-1_per_GPa": 4.8, "kinetic_energy_and_motion": "F 53%, Sr 47%"}, {"frequency_cm-1": 183, "symmetry": "B3u", "allowed_in": "infrared", "gruneisen_parameter": 2.49, "slope_cm-1_per_GPa": 6.3, "kinetic_energy_and_motion": "F 99%"}, {"frequency_cm-1": 184, "symmetry": "B2u", "allowed_in": "infrared", "gruneisen_parameter": 1.13, "slope_cm-1_per_GPa": 2.9, "kinetic_energy_and_motion": "Sr 82%"}, {"frequency_cm-1": 188, "symmetry": "Ag", "allowed_in": "Raman", "gruneisen_parameter": 2.0, "slope_cm-1_per_GPa": 5.2, "kinetic_energy_and_motion": "F 69%, Sr 31%"}, {"frequency_cm-1": 192, "symmetry": "B2g", "allowed_in": "Raman", "gruneisen_parameter": 1.54, "slope_cm-1_per_GPa": 4.1, "kinetic_energy_and_motion": "Sr 98%"}, {"frequency_cm-1": 198, "symmetry": "Ag", "allowed_in": "Raman", "gruneisen_parameter": 2.48, "slope_cm-1_per_GPa": 6.8, "kinetic_energy_and_motion": "F 96%"}, {"frequency_cm-1": 202, "symmetry": "B3u", "allowed_in": "infrared", "gruneisen_parameter": 2.5, "slope_cm-1_per_GPa": 7.0, "kinetic_energy_and_motion": "F 98%; bends CuF₄ groups"}, {"frequency_cm-1": 208, "symmetry": "B3u", "allowed_in": "infrared", "gruneisen_parameter": -0.45, "slope_cm-1_per_GPa": -1.3, "kinetic_energy_and_motion": "F 68%, Cu 30%; bends CuF₄ groups"}, {"frequency_cm-1": 209, "symmetry": "B1u", "allowed_in": "infrared", "gruneisen_parameter": 2.38, "slope_cm-1_per_GPa": 6.9, "kinetic_energy_and_motion": "F 83%, Sr 16%"}, {"frequency_cm-1": 226, "symmetry": "B2u", "allowed_in": "infrared", "gruneisen_parameter": 2.05, "slope_cm-1_per_GPa": 6.4, "kinetic_energy_and_motion": "F 76%, Sr 24%"}, {"frequency_cm-1": 230, "symmetry": "B1g", "allowed_in": "Raman", "gruneisen_parameter": 2.69, "slope_cm-1_per_GPa": 8.6, "kinetic_energy_and_motion": "F 86%; turns CuF₄ groups"}, {"frequency_cm-1": 231, "symmetry": "B3g", "allowed_in": "Raman", "gruneisen_parameter": 1.55, "slope_cm-1_per_GPa": 5.0, "kinetic_energy_and_motion": "F 100%"}, {"frequency_cm-1": 231, "symmetry": "B2g", "allowed_in": "Raman", "gruneisen_parameter": 2.63, "slope_cm-1_per_GPa": 8.4, "kinetic_energy_and_motion": "F 86%; turns CuF₄ groups"}, {"frequency_cm-1": 240, "symmetry": "B1u", "allowed_in": "infrared", "gruneisen_parameter": 1.26, "slope_cm-1_per_GPa": 4.2, "kinetic_energy_and_motion": "F 77%, Cu 19%"}, {"frequency_cm-1": 243, "symmetry": "B1g", "allowed_in": "Raman", "gruneisen_parameter": 2.1, "slope_cm-1_per_GPa": 7.1, "kinetic_energy_and_motion": "F 95%"}, {"frequency_cm-1": 245, "symmetry": "Au", "allowed_in": "neither Raman nor infrared", "gruneisen_parameter": -0.12, "slope_cm-1_per_GPa": -0.4, "kinetic_energy_and_motion": "F 71%, Cu 29%; bends CuF₄ groups"}, {"frequency_cm-1": 250, "symmetry": "Ag", "allowed_in": "Raman", "gruneisen_parameter": 0.12, "slope_cm-1_per_GPa": 0.4, "kinetic_energy_and_motion": "F 83%, Sr 17%; bends CuF₄ groups"}, {"frequency_cm-1": 252, "symmetry": "B2u", "allowed_in": "infrared", "gruneisen_parameter": 1.22, "slope_cm-1_per_GPa": 4.3, "kinetic_energy_and_motion": "F 62%, Cu 27%; bends CuF₄ groups"}, {"frequency_cm-1": 253, "symmetry": "B3g", "allowed_in": "Raman", "gruneisen_parameter": 0.87, "slope_cm-1_per_GPa": 3.0, "kinetic_energy_and_motion": "F 99%; bends CuF₄ groups"}, {"frequency_cm-1": 266, "symmetry": "Au", "allowed_in": "neither Raman nor infrared", "gruneisen_parameter": 2.3, "slope_cm-1_per_GPa": 8.4, "kinetic_energy_and_motion": "F 94%; bends CuF₄ groups"}, {"frequency_cm-1": 270, "symmetry": "B3g", "allowed_in": "Raman", "gruneisen_parameter": 2.12, "slope_cm-1_per_GPa": 7.9, "kinetic_energy_and_motion": "F 96%; turns CuF₄ groups"}, {"frequency_cm-1": 271, "symmetry": "B1u", "allowed_in": "infrared", "gruneisen_parameter": 1.73, "slope_cm-1_per_GPa": 6.5, "kinetic_energy_and_motion": "F 80%"}, {"frequency_cm-1": 281, "symmetry": "B2u", "allowed_in": "infrared", "gruneisen_parameter": 1.32, "slope_cm-1_per_GPa": 5.2, "kinetic_energy_and_motion": "F 84%; bends CuF₄ groups"}, {"frequency_cm-1": 283, "symmetry": "B1u", "allowed_in": "infrared", "gruneisen_parameter": 1.23, "slope_cm-1_per_GPa": 4.8, "kinetic_energy_and_motion": "F 84%; bends CuF₄ groups"}, {"frequency_cm-1": 302, "symmetry": "B2g", "allowed_in": "Raman", "gruneisen_parameter": 1.67, "slope_cm-1_per_GPa": 7.0, "kinetic_energy_and_motion": "F 98%"}, {"frequency_cm-1": 307, "symmetry": "B1g", "allowed_in": "Raman", "gruneisen_parameter": 1.6, "slope_cm-1_per_GPa": 6.8, "kinetic_energy_and_motion": "F 97%"}, {"frequency_cm-1": 311, "symmetry": "B3u", "allowed_in": "infrared", "gruneisen_parameter": 1.44, "slope_cm-1_per_GPa": 6.2, "kinetic_energy_and_motion": "F 88%"}, {"frequency_cm-1": 343, "symmetry": "Au", "allowed_in": "neither Raman nor infrared", "gruneisen_parameter": 1.35, "slope_cm-1_per_GPa": 6.4, "kinetic_energy_and_motion": "F 99%"}, {"frequency_cm-1": 347, "symmetry": "B3g", "allowed_in": "Raman", "gruneisen_parameter": 1.31, "slope_cm-1_per_GPa": 6.3, "kinetic_energy_and_motion": "F 99%"}, {"frequency_cm-1": 365, "symmetry": "B2g", "allowed_in": "Raman", "gruneisen_parameter": 1.23, "slope_cm-1_per_GPa": 6.2, "kinetic_energy_and_motion": "F 100%; stretches Cu–F antisymmetrically"}, {"frequency_cm-1": 368, "symmetry": "B1g", "allowed_in": "Raman", "gruneisen_parameter": 1.23, "slope_cm-1_per_GPa": 6.2, "kinetic_energy_and_motion": "F 100%; stretches Cu–F antisymmetrically"}, {"frequency_cm-1": 481, "symmetry": "Au", "allowed_in": "neither Raman nor infrared", "gruneisen_parameter": 0.95, "slope_cm-1_per_GPa": 6.3, "kinetic_energy_and_motion": "F 71%, Cu 29%; stretches Cu–F antisymmetrically"}, {"frequency_cm-1": 488, "symmetry": "B2u", "allowed_in": "infrared", "gruneisen_parameter": 1.01, "slope_cm-1_per_GPa": 6.8, "kinetic_energy_and_motion": "F 69%, Cu 31%; stretches Cu–F antisymmetrically"}, {"frequency_cm-1": 488, "symmetry": "B1u", "allowed_in": "infrared", "gruneisen_parameter": 1.01, "slope_cm-1_per_GPa": 6.8, "kinetic_energy_and_motion": "F 69%, Cu 31%; stretches Cu–F antisymmetrically"}, {"frequency_cm-1": 494, "symmetry": "B3g", "allowed_in": "Raman", "gruneisen_parameter": 0.86, "slope_cm-1_per_GPa": 5.8, "kinetic_energy_and_motion": "F 100%; stretches Cu–F symmetrically"}, {"frequency_cm-1": 496, "symmetry": "Ag", "allowed_in": "Raman", "gruneisen_parameter": 0.87, "slope_cm-1_per_GPa": 6.0, "kinetic_energy_and_motion": "F 98%; stretches Cu–F symmetrically"}, {"frequency_cm-1": 515, "symmetry": "B3u", "allowed_in": "infrared", "gruneisen_parameter": 0.81, "slope_cm-1_per_GPa": 5.7, "kinetic_energy_and_motion": "F 68%, Cu 32%; stretches Cu–F antisymmetrically"}], "bulk_modulus_GPa": 72, "percent_change_of_axes_for_1_percent_of_volume": {"a": 0.22, "b": 0.39, "c": 0.39}}, "structure": {"cell": {"a": 16.4, "b": 5.72, "c": 5.717}, "sites": [["Sr", "8d", 0.3384, 0, 0], ["Cu", "4a", 0, 0, 0], ["F", "8e", 0.25, 0.2567, 0.25], ["F", "16g", 0.0805, 0.1666, 0.167]], "relaxed_in": "r²SCAN", "starting_structure": "a measured one from the Crystallography Open Database"}, "ground_state": {"method": "r²SCAN", "program": "dft", "energy_above_hull_meV_per_atom": 2, "magnetic_order": "ferromagnetic", "kind_of_order_is_decided_in_this_method": false}, "notes_on_the_results": {"notes": ["A separate calculation of its harmonic spectrum, by frozen waves, found no imaginary mode at its own wavevectors.", "The remaining notes are on the crystal's structure and ground state.", "Learned potentials relaxed some other structures of this formula and put them higher, and DFT didn't calculate them, so one may still be lower.", "The magnetic order is undecided, since the lowest states are too close to rank with confidence.", "Without a U, the gap in r²SCAN of a compound with moments on an open d shell can be several times too narrow."]}, "run_times": {"this_property": ["r²SCAN relaxation in a fixed cell, 6 runs (18 atoms, 160 k-points, spin-polarised): from 16 s (1 step) to 74 s (4 steps) on 16 vCPUs (AMD EPYC), summing to 3.2 min.", "r²SCAN finite-difference Γ-point phonons with their ground state, 3 runs (18 atoms, 75 k-points, spin-polarised): 2.7 to 2.9 min each on 16 vCPUs (AMD EPYC), summing to 8.4 min.", "Together these used 3.1 vCPU-hours."]}}